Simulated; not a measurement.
{"formula": "Sc2AgAu", "space_group": "Fm-3m", "property": "plasma frequency and Fermi velocity", "method": {"name": "r²SCAN", "program": "The DFT code and BoltzTraP2 26.3.1", "known_error": "In our tests on 28 metals, its plasma frequencies missed the measured ones by 13% in the median and were mostly too high, most of all in the magnets Fe and FeSn, at 1.7 and 2.6 times the measured."}, "notes": ["BoltzTraP2 interpolated the bands from 560 irreducible k-points. The sums over the Fermi surface are at 300 K, without spin–orbit coupling. The plasma frequency is Drude's, unscreened. All electrons are taken to have one mean free path λ, which isn't calculated. Correlations that make electrons heavier are left out."], "structure": {"cell": {"a": 6.789}, "sites": [["Sc", "8c", 0.25, 0.25, 0.25], ["Ag", "4a", 0, 0, 0], ["Au", "4b", 0.5, 0.5, 0.5]], "relaxed_in": "r²SCAN", "starting_structure": "a calculated one from the Open Quantum Materials Database"}, "values": {"plasma_frequency_eV": 4.8, "rms_fermi_velocity_1e5_m_per_s": 5.25, "resistivity_times_mean_free_path_1e-16_ohm_m2": 11.5}, "ground_state": {"method": "r²SCAN", "program": "dft", "energy_above_hull_meV_per_atom": 14, "magnetic_order": "none"}, "notes_on_the_results": {"notes": ["On their own k-mesh, these sums have 0.62 states per eV and atom at the Fermi level."]}, "run_times": {"this_property": ["r²SCAN single point with band energies, 7 runs (4 atoms, 8×8×8 k-mesh): from 7 s (bands at 45 k-points) to 11 s (bands at 320 k-points) on 4 vCPUs (AMD EPYC), summing to 60 s.", "BoltzTraP2, band interpolation and Boltzmann transport, 4 runs (4 atoms, 4 bands): from 9 s (45 irreducible k-points) to 15 s (560 irreducible k-points) on 4 vCPUs (AMD EPYC), summing to 44 s.", "Together these used 6.9 vCPU-minutes."]}}